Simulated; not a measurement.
{"formula": "Ti4CrZn3", "space_group": "P4/mmm", "property": "orbital make-up of the electronic states", "method": {"name": "r²SCAN, with Löwdin's projections of the states", "program": "our DFT code", "known_error": "In our tests on 61 crystals, our DFT code and VASP agreed within 0.05 eV on a centre and 1 point on a share nine times in ten, but another choice of orbitals often changes a share by 10 to 60% of itself, and typically moves a centre by 0.1 eV, or by 0.3 for an early metal's d and 0.7 for a metal's p."}, "notes": ["Our DFT code projects the states on free atoms' orbitals, made orthogonal by Löwdin's method, and our own script averages over energy, so counts and shares are approximate.", "A shell's centre is the mean energy of the middle 80% of its filled states, over all its element's atoms, and its marks are the means around their 10% and 90% points. Its count includes its share of the bonds, so a formally empty shell has one too.", "In our tests against measurement (in arXiv:1505.05245 and arXiv:2007.11150), r²SCAN put the d states of Zn and Cd 1.6 to 3.2 eV too high.", "Energies are from the Fermi level, and states are counted down to −17 eV. A shell may have gaps between its marks, so its centre is a mean and needn't be a level. Weight in a distant band can pull a mark far out, and the centre too.", "Densities of states are of both spins, and are converged to about 5%, except beside narrow peaks and in dips. Those at the Fermi level are averaged over about 0.1 eV, so beside a steep edge they take in its tail.", "The rest of the states lies in shells that aren't named, such as most elements' outer s, or in no orbital, as between the atoms. Most metals' empty p shells aren't projected on, so their neighbours' counts and shares take in part of that weight.", "The remaining notes are on the crystal's structure and ground state.", "r²SCAN puts the magnetic metals Cr, Fe and Co too low in energy beside many of their compounds, so one that has been made can seem unstable, most of all where that element is among its competing phases.", "r²SCAN can give a metal moments that are too large, or that the real one lacks, and can choose the wrong order."], "structure": {"cell": {"a": 3.072, "c": 12.866}, "sites": [["Ti", "2g", 0, 0, 0.1135], ["Ti", "2g", 0, 0, 0.3709], ["Cr", "1c", 0.5, 0.5, 0], ["Zn", "1d", 0.5, 0.5, 0.5], ["Zn", "2h", 0.5, 0.5, 0.2411]], "relaxed_in": "r²SCAN", "starting_structure": "a calculated one from the Alexandria database"}, "values": {"filled_shells": {"Ti 3d": {"electrons_per_atom": 3.1, "centre_eV": -1.46, "lower_mark_eV": -4.0, "upper_mark_eV": -0.3}, "Cr 3d": {"electrons_per_atom": 5.2, "centre_eV": -1.57, "lower_mark_eV": -2.8, "upper_mark_eV": -0.4}, "Zn 3d": {"electrons_per_atom": 9.9, "centre_eV": -7.24, "lower_mark_eV": -7.5, "upper_mark_eV": -7.0}}, "states_at_the_fermi_level_per_eV_per_atom": 0.51, "mean_states_per_eV_per_atom_in_ranges_from_the_fermi_level": {"−1.5 to 0 eV": 0.99, "−0.3 to 0 eV": 0.71, "0 to 0.3 eV": 0.49, "0 to 1.5 eV": 0.88}, "shares_at_the_fermi_level_percent": {"Ti 3d": 63, "Cr 3d": 22, "Zn 3d": 1, "the rest": 14}, "states_at_the_fermi_level_per_eV_per_atom_of_its_element": {"Ti 3d": 0.64, "Cr 3d": 0.88, "Zn 3d": 0.009}}, "ground_state": {"method": "r²SCAN", "program": "our DFT code", "energy_above_hull_meV_per_atom": 28, "magnetic_order": "antiferromagnetic"}, "notes_on_the_results": {"notes": ["Within 1.5 eV of the Fermi level the density of states, per eV and atom and averaged over about 0.1 eV, is highest (1.51) at +1.45 eV. Within 1.5 eV of the Fermi level it is lowest (0.47) at +0.10 eV."]}, "run_times": {"this_property": ["Our DFT code, r²SCAN single point with density of states (16 atoms, 432 k-points, 1,323-point k-mesh for the density of states, spin-polarised): 41 s on 16 vCPUs (AMD EPYC)."]}}